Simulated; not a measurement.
{"formula": "RbKSnCl4", "space_group": "I4mm", "property": "band gap", "method": {"name": "HSE06, without phonons or spin–orbit coupling, but for the values that name the coupling", "program": "dft", "known_error": "In our tests on 31 oxides and halides of Zn, Cd, Ga, In, Ge, Sn or Sb, HSE06's gap was nearly always narrower than the measured one, by 0.55 eV on average."}, "notes": ["The change that spin–orbit coupling makes to the gap is from HSE06 made self-consistent with it.", "If this is a halide perovskite, its gap with the coupling is far too narrow: in our tests by 0.5 eV with germanium, and in static cubic cells by 1.1 to 2.1 with tin and 1.5 with lead.", "Coordinates of k are in the reciprocal axes of the conventional cell."], "values": {"band_gap_eV": 2.02, "gap_type": "direct", "valence_top_at": "zone-boundary point k = (0.5, 0.5, 0)", "conduction_bottom_at": "zone-boundary point k = (0.5, 0.5, 0)", "least_direct_gap_eV": 2.02, "band_gap_with_spin_orbit_eV": 1.83, "least_direct_gap_with_spin_orbit_eV": 1.83}, "structure": {"cell": {"a": 5.456, "c": 16.166}, "sites": [["Rb", "2a", 0, 0, 0], ["K", "2a", 0, 0, 0.2747], ["Sn", "2a", 0, 0, 0.6386], ["Cl", "2a", 0, 0, 0.4609], ["Cl", "2a", 0, 0, 0.8056], ["Cl", "4b", 0, 0.5, 0.1452]], "relaxed_in": "r²SCAN+rVV10", "starting_structure": "a calculated one from the Alexandria database"}, "ground_state": {"method": "r²SCAN+rVV10", "program": "dft", "energy_above_hull_meV_per_atom": 93, "band_gap_eV": 1.63, "band_gap_with_spin_orbit_eV": 1.45, "magnetic_order": "none"}, "run_times": {"this_property": ["HSE06 single point with band energies, 2 runs (7 atoms): 20 s (3×3×3 k-mesh, bands at 1 k-point) and 22 s (75 k-points, bands at 2 k-points) on 16 vCPUs (Intel Xeon).", "HSE06+SOC single point with band energies (7 atoms, 3×3×3 k-mesh, bands at 1 k-point): 1.7 min on 16 vCPUs (Intel Xeon).", "Together these used 38 vCPU-minutes."]}}